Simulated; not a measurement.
{"formula": "Ba3Pd3Ga8", "space_group": "Immm", "property": "electric field gradients and quadrupole couplings", "method": {"name": "r²SCAN", "program": "our DFT code", "known_error": "In our tests on 74 crystals, 83 quadrupole couplings of various elements lay typically 10% from the measured ones, and within 25% four times in five, though small ones can be far off."}, "notes": ["The gradients are for atoms at rest. Vzz is the tensor's principal value of largest size. A coupling is the size of eQVzz/h, for the isotope's tabulated quadrupole moment Q (Stone, IAEA, INDC(NDS)-0833, 2021). A site's number counts its element's sites in the structure's order."], "caution": "Some of these results are doubtful; see the notes after them.", "values": {"sites": {"Ba1": {"Vzz_1e21_V_per_m2": -13.9, "asymmetry": 0.58, "isotope": "137Ba", "quadrupole_coupling_size_MHz": 79.3, "highest_NQR_line_MHz": 41.8}, "Ba2": {"Vzz_1e21_V_per_m2": 11.0, "asymmetry": 0.61, "isotope": "137Ba", "quadrupole_coupling_size_MHz": 63.0, "highest_NQR_line_MHz": 33.4}, "Pd1": {"Vzz_1e21_V_per_m2": -6.92, "asymmetry": 0.93, "isotope": "105Pd", "quadrupole_coupling_size_MHz": 110, "highest_NQR_line_MHz": 29.5}, "Pd2": {"Vzz_1e21_V_per_m2": 6.36, "asymmetry": 0.29, "isotope": "105Pd", "quadrupole_coupling_size_MHz": 102, "highest_NQR_line_MHz": 30.0}, "Ga1": {"Vzz_1e21_V_per_m2": -2.77, "asymmetry": 0.28, "Vzz_axis": "along a", "isotope": "69Ga", "quadrupole_coupling_size_MHz": 11.4, "highest_NQR_line_MHz": 5.8}, "Ga2": {"Vzz_1e21_V_per_m2": -9.35, "asymmetry": 0.3, "Vzz_axis": "towards a neighbouring Pd", "isotope": "69Ga", "quadrupole_coupling_size_MHz": 38.6, "highest_NQR_line_MHz": 19.6}}}, "structure": {"cell": {"a": 4.41, "b": 11.377, "c": 12.595}, "sites": [["Ba", "2a", 0, 0, 0], ["Ba", "4i", 0, 0, 0.314], ["Pd", "2d", 0.5, 0, 0.5], ["Pd", "4h", 0, 0.2407, 0.5], ["Ga", "8l", 0, 0.293, 0.1091], ["Ga", "8l", 0, 0.3266, 0.3162]], "relaxed_in": "r²SCAN", "starting_structure": "a calculated one from the Alexandria database"}, "ground_state": {"method": "r²SCAN", "program": "our DFT code", "energy_above_hull_meV_per_atom": 63, "magnetic_order": "none"}, "notes_on_the_results": {"notes": ["By Löwdin's projections, Ga1's p orbital along the axis of Vzz holds 0.76 electrons, and the two across it 0.73 each on average; Ga2's p orbital along the axis of Vzz holds 0.78 electrons, and the two across it 0.62 each on average. These counts move charge from anions to cations, so they compare only between sites with like neighbours, and to about 0.03 electron. In our tests an imbalance of under 0.2 electron followed the gradient poorly.", "The gradient at Pd1 and Pd2 is what is left of large parts that cancel. In our repeats of gradients over 0.3 × 10²¹ V/m² that passed our other checks, our DFT code's and VASP's sizes differed by over a quarter at 3 of 36 sites of Pd and 12 of 55 of Pt.", "At Ba1, Ba2, Pd1 and Pd2, a coarser mesh of k-points may change the gradient by up to a quarter, or by 0.04 × 10²¹ V/m² where it is small.", "Where the asymmetry is near 1, Vzz's sign and axis say little."]}, "run_times": {"this_property": ["Our DFT code, r²SCAN single point with electric field gradients, 2 runs (14 atoms): 10 s (288 k-points) and 13 s (640 k-points) on 16 vCPUs (AMD EPYC).", "Our DFT code, r²SCAN single point (14 atoms, 288 k-points): 13 s on 16 vCPUs (AMD EPYC).", "Together these used 9.6 vCPU-minutes."]}}